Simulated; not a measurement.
{"material": "amorphous B₀.₇Nb₀.₃O₁.₈ on 4H-SiC", "family": "amorphous insulators on GaN and silicon carbide", "design": {"channel": "4H-SiC", "host": "B", "guest": "Nb", "share": 0.3, "nitrogen": 0}, "what": "one periodic stack of amorphous B₀.₇Nb₀.₃O₁.₈ and 4H-SiC(0001), with two interfaces", "formula": "Nb12B28C120H24O84Si120", "method": "Quenched from the melt with the learned potential PET-MAD, and partly relaxed in r²SCAN with the channel's inner planes held. The barriers use this stack's line-up, HSE06 edges for the channel, and dielectric-dependent PBE0 edges for the vibrating glass. The channel is two mirrored halves, whose backs are capped with hydrogen and face each other across a gap.", "check_against_measurements": {"summary": "Barriers for holes were compared with 18 photoemission values from three groups, mostly of simple oxides on GaN. A change of insulator within one group's values was 0.63 eV off, against 1.03 eV for predicting no change, but among the metal oxides alone it was hardly better than predicting no change. Barriers for electrons failed the same check (1.6 eV off, no better than no change), and oxynitrides, the interface's own dipole and the other properties are unchecked.", "properties": {"barrier for holes": {"bar": "missed, with an error in a change of 0.63 eV, where 0.5 was allowed and predicting no change gives 1.03", "least_change_taken_as_resolved": "0.65 eV"}}, "failed": {"barrier for electrons": "an error in a change of 1.63 eV, against a bar of 0.50 and 1.60 for predicting no change"}}, "known_limit": "Against 12 measured cases on GaN and SiC, ten of this method's conduction edges were within about 0.8 eV, as often high as low. MgO's was about 3 eV too low, and that of an oxide of Al and Ti 1.5 eV too high. So a change in the barrier for electrons between insulators was no better than predicting none.", "caveats": ["By our own rule, a cell is partly crystallised if its cations' strongest Bragg peak is over half a perfect crystal's. Glassy ones have 0.15 to 0.4 of it, and some lie between.", "The hybrid's gaps of these glasses can miss those of real films by about 2 eV either way. Silica's is 9.9 eV against a measured 8.9 (Afanas'ev and Stesmans, 2000), and MgO's barriers on GaN are 2.3 eV for holes and 0.1 for electrons, against a measured 1.2 and 2.8 (Supardan and colleagues, 2019)."], "quench_ps": 13.8, "partly_crystallised": false, "strongest_bragg_peak_of_the_cations": 0.143, "barriers_ev": {"electrons": 1.251, "holes": 2.441}, "r2scan_gap_at_one_k_point_ev": 1.601, "largest_force_left_ev_angstrom": 0.042, "structure_from_learned_potential": {"lattice_angstrom": [[9.228, 5.328, 0.0], [-9.228, 5.328, 0.0], [0.0, 0.0, 47.901]], "sites_fractional": [["Si", 0.9985, 0.5009, 0.5719], ["Si", 0.1678, 0.8307, 0.5727], ["Si", 0.0078, 0.0057, 0.5714], ["Si", 0.1637, 0.3385, 0.5725], ["Si", 0.3302, 0.6647, 0.5731], ["Si", 0.3284, 0.1682, 0.571], ["Si", 0.4962, 0.5023, 0.5714], ["Si", 0.6715, 0.842, 0.5716], ["Si", 0.4994, 0.0027, 0.5717], ["Si", 0.6638, 0.3345, 0.5733], ["Si", 0.8321, 0.6753, 0.5756], ["Si", 0.8325, 0.1682, 0.5708], ["C", 0.166, 0.6667, 0.5586], ["C", 0.3318, 0.0013, 0.5592], ["C", 0.1664, 0.1726, 0.5582], ["C", 0.3312, 0.501, 0.5584], ["C", 0.5002, 0.835, 0.5599], ["C", 0.4982, 0.3345, 0.5595], ["C", 0.6662, 0.671, 0.5601], ["C", 0.8387, 0.0038, 0.5583], ["C", 0.6659, 0.1696, 0.5589], ["C", 0.8304, 0.5048, 0.5612], ["C", 0.0014, 0.8348, 0.5602], ["C", 0.997, 0.3345, 0.5584], ["Si", 0.1666, 0.6666, 0.5196], ["Si", 0.3328, 0.9998, 0.5196], ["Si", 0.1664, 0.1679, 0.5192], ["Si", 0.3326, 0.5001, 0.5195], ["Si", 0.4997, 0.8331, 0.5199], ["Si", 0.4997, 0.3334, 0.5197], ["Si", 0.6669, 0.6676, 0.52], ["Si", 0.8347, 0.0006, 0.5192], ["Si", 0.6666, 0.1676, 0.5195], ["Si", 0.8327, 0.5013, 0.5206], ["Si", 0.9999, 0.8328, 0.5201], ["Si", 0.9997, 0.3335, 0.5194], ["C", 0.1667, 0.5, 0.5065], ["C", 0.3333, 0.8333, 0.5065], ["C", 0.1667, 1.0, 0.5065], ["C", 0.3333, 0.3333, 0.5065], ["C", 0.5, 0.6667, 0.5065], ["C", 0.5, 0.1667, 0.5065], ["C", 0.6667, 0.5, 0.5065], ["C", 0.8333, 0.8333, 0.5065], ["C", 0.6667, 1.0, 0.5065], ["C", 0.8333, 0.3333, 0.5065], ["C", 0.0, 0.6667, 0.5065], ["C", 0.0, 0.1667, 0.5065], ["Si", 0.1667, 0.5, 0.467], ["Si", 0.3333, 0.8333, 0.467], ["Si", 0.1667, 1.0, 0.467], ["Si", 0.3333, 0.3333, 0.467], ["Si", 0.5, 0.6667, 0.467], ["Si", 0.5, 0.1667, 0.467], ["Si", 0.6667, 0.5, 0.467], ["Si", 0.8333, 0.8333, 0.467], ["Si", 0.6667, 1.0, 0.467], ["Si", 0.8333, 0.3333, 0.467], ["Si", 0.0, 0.6667, 0.467], ["Si", 0.0, 0.1667, 0.467], ["C", 0.1667, 0.6667, 0.4538], ["C", 0.3333, 0.0, 0.4538], ["C", 0.1667, 0.1667, 0.4538], ["C", 0.3333, 0.5, 0.4538], ["C", 0.5, 0.8333, 0.4538], ["C", 0.5, 0.3333, 0.4538], ["C", 0.6667, 0.6667, 0.4538], ["C", 0.8333, 0.0, 0.4538], ["C", 0.6667, 0.1667, 0.4538], ["C", 0.8333, 0.5, 0.4538], ["C", 0.0, 0.8333, 0.4538], ["C", 0.0, 0.3333, 0.4538], ["Si", 0.1667, 0.6667, 0.4144], ["Si", 0.3333, 0.0, 0.4144], ["Si", 0.1667, 0.1667, 0.4144], ["Si", 0.3333, 0.5, 0.4144], ["Si", 0.5, 0.8333, 0.4144], ["Si", 0.5, 0.3333, 0.4144], ["Si", 0.6667, 0.6667, 0.4144], ["Si", 0.8333, 0.0, 0.4144], ["Si", 0.6667, 0.1667, 0.4144], ["Si", 0.8333, 0.5, 0.4144], ["Si", 0.0, 0.8333, 0.4144], ["Si", 0.0, 0.3333, 0.4144], ["C", 1.0, 0.5, 0.4014], ["C", 0.1667, 0.8333, 0.4014], ["C", 0.0, 0.0, 0.4014], ["C", 0.1667, 0.3333, 0.4014], ["C", 0.3333, 0.6667, 0.4014], ["C", 0.3333, 0.1667, 0.4014], ["C", 0.5, 0.5, 0.4014], ["C", 0.6667, 0.8333, 0.4014], ["C", 0.5, 1.0, 0.4014], ["C", 0.6667, 0.3333, 0.4014], ["C", 0.8333, 0.6667, 0.4014], ["C", 0.8333, 0.1667, 0.4014], ["Si", 1.0, 0.5, 0.3618], ["Si", 0.1667, 0.8333, 0.3618], ["Si", 0.0, 0.0, 0.3618], ["Si", 0.1667, 0.3333, 0.3618], ["Si", 0.3333, 0.6667, 0.3618], ["Si", 0.3333, 0.1667, 0.3618], ["Si", 0.5, 0.5, 0.3618], ["Si", 0.6667, 0.8333, 0.3618], ["Si", 0.5, 1.0, 0.3618], ["Si", 0.6667, 0.3333, 0.3618], ["Si", 0.8333, 0.6667, 0.3618], ["Si", 0.8333, 0.1667, 0.3618], ["C", 0.1667, 0.6667, 0.3487], ["C", 0.3333, 0.0, 0.3487], ["C", 0.1667, 0.1667, 0.3487], ["C", 0.3333, 0.5, 0.3487], ["C", 0.5, 0.8333, 0.3487], ["C", 0.5, 0.3333, 0.3487], ["C", 0.6667, 0.6667, 0.3487], ["C", 0.8333, 0.0, 0.3487], ["C", 0.6667, 0.1667, 0.3487], ["C", 0.8333, 0.5, 0.3487], ["C", 0.0, 0.8333, 0.3487], ["C", 0.0, 0.3333, 0.3487], ["H", 0.1667, 0.6667, 0.3263], ["H", 0.3333, 0.0, 0.3263], ["H", 0.1667, 0.1667, 0.3263], ["H", 0.3333, 0.5, 0.3263], ["H", 0.5, 0.8333, 0.3263], ["H", 0.5, 0.3333, 0.3263], ["H", 0.6667, 0.6667, 0.3263], ["H", 0.8333, 0.0, 0.3263], ["H", 0.6667, 0.1667, 0.3263], ["H", 0.8333, 0.5, 0.3263], ["H", 0.0, 0.8333, 0.3263], ["H", 0.0, 0.3333, 0.3263], ["Si", 0.9998, 0.5006, 0.9997], ["Si", 0.1677, 0.8302, 0.0029], ["Si", 0.9988, 0.9977, 0.0027], ["Si", 0.1644, 0.3318, 0.0005], ["Si", 0.3373, 0.6645, 0.0002], ["Si", 0.3284, 0.165, 0.0011], ["Si", 0.4985, 0.5039, 0.003], ["Si", 0.6696, 0.8375, 0.0003], ["Si", 0.4934, 0.0006, 0.9992], ["Si", 0.6609, 0.3384, 0.9981], ["Si", 0.842, 0.6787, 0.9988], ["Si", 0.8307, 0.1674, 0.0002], ["C", 0.1683, 0.6628, 0.0132], ["C", 0.332, 0.001, 0.0144], ["C", 0.165, 0.1675, 0.0138], ["C", 0.3294, 0.498, 0.0146], ["C", 0.5005, 0.8361, 0.0123], ["C", 0.4963, 0.3338, 0.013], ["C", 0.6707, 0.671, 0.0132], ["C", 0.8323, 0.0028, 0.0139], ["C", 0.6628, 0.1697, 0.0113], ["C", 0.8321, 0.5034, 0.0111], ["C", 0.0034, 0.834, 0.0152], ["C", 0.9979, 0.3336, 0.0128], ["Si", 0.167, 0.6654, 0.0527], ["Si", 0.3333, 0.0004, 0.0532], ["Si", 0.1667, 0.1671, 0.053], ["Si", 0.3321, 0.4996, 0.0533], ["Si", 0.5001, 0.8341, 0.0523], ["Si", 0.4996, 0.333, 0.0527], ["Si", 0.6682, 0.668, 0.0526], ["Si", 0.8327, 0.0005, 0.053], ["Si", 0.6657, 0.1674, 0.0519], ["Si", 0.8328, 0.5007, 0.0518], ["Si", 0.0003, 0.833, 0.0535], ["Si", 0.9997, 0.3335, 0.0525], ["C", 0.1667, 0.5, 0.0656], ["C", 0.3333, 0.8333, 0.0656], ["C", 0.1667, 1.0, 0.0656], ["C", 0.3333, 0.3333, 0.0656], ["C", 0.5, 0.6667, 0.0656], ["C", 0.5, 0.1667, 0.0656], ["C", 0.6667, 0.5, 0.0656], ["C", 0.8333, 0.8333, 0.0656], ["C", 0.6667, 1.0, 0.0656], ["C", 0.8333, 0.3333, 0.0656], ["C", 0.0, 0.6667, 0.0656], ["C", 0.0, 0.1667, 0.0656], ["Si", 0.1667, 0.5, 0.1051], ["Si", 0.3333, 0.8333, 0.1051], ["Si", 0.1667, 1.0, 0.1051], ["Si", 0.3333, 0.3333, 0.1051], ["Si", 0.5, 0.6667, 0.1051], ["Si", 0.5, 0.1667, 0.1051], ["Si", 0.6667, 0.5, 0.1051], ["Si", 0.8333, 0.8333, 0.1051], ["Si", 0.6667, 1.0, 0.1051], ["Si", 0.8333, 0.3333, 0.1051], ["Si", 0.0, 0.6667, 0.1051], ["Si", 0.0, 0.1667, 0.1051], ["C", 0.1667, 0.6667, 0.1183], ["C", 0.3333, 0.0, 0.1183], ["C", 0.1667, 0.1667, 0.1183], ["C", 0.3333, 0.5, 0.1183], ["C", 0.5, 0.8333, 0.1183], ["C", 0.5, 0.3333, 0.1183], ["C", 0.6667, 0.6667, 0.1183], ["C", 0.8333, 0.0, 0.1183], ["C", 0.6667, 0.1667, 0.1183], ["C", 0.8333, 0.5, 0.1183], ["C", 0.0, 0.8333, 0.1183], ["C", 0.0, 0.3333, 0.1183], ["Si", 0.1667, 0.6667, 0.1577], ["Si", 0.3333, 0.0, 0.1577], ["Si", 0.1667, 0.1667, 0.1577], ["Si", 0.3333, 0.5, 0.1577], ["Si", 0.5, 0.8333, 0.1577], ["Si", 0.5, 0.3333, 0.1577], ["Si", 0.6667, 0.6667, 0.1577], ["Si", 0.8333, 0.0, 0.1577], ["Si", 0.6667, 0.1667, 0.1577], ["Si", 0.8333, 0.5, 0.1577], ["Si", 0.0, 0.8333, 0.1577], ["Si", 0.0, 0.3333, 0.1577], ["C", 1.0, 0.5, 0.1707], ["C", 0.1667, 0.8333, 0.1707], ["C", 0.0, 0.0, 0.1707], ["C", 0.1667, 0.3333, 0.1707], ["C", 0.3333, 0.6667, 0.1707], ["C", 0.3333, 0.1667, 0.1707], ["C", 0.5, 0.5, 0.1707], ["C", 0.6667, 0.8333, 0.1707], ["C", 0.5, 1.0, 0.1707], ["C", 0.6667, 0.3333, 0.1707], ["C", 0.8333, 0.6667, 0.1707], ["C", 0.8333, 0.1667, 0.1707], ["Si", 1.0, 0.5, 0.2103], ["Si", 0.1667, 0.8333, 0.2103], ["Si", 0.0, 0.0, 0.2103], ["Si", 0.1667, 0.3333, 0.2103], ["Si", 0.3333, 0.6667, 0.2103], ["Si", 0.3333, 0.1667, 0.2103], ["Si", 0.5, 0.5, 0.2103], ["Si", 0.6667, 0.8333, 0.2103], ["Si", 0.5, 1.0, 0.2103], ["Si", 0.6667, 0.3333, 0.2103], ["Si", 0.8333, 0.6667, 0.2103], ["Si", 0.8333, 0.1667, 0.2103], ["C", 0.1667, 0.6667, 0.2234], ["C", 0.3333, 0.0, 0.2234], ["C", 0.1667, 0.1667, 0.2234], ["C", 0.3333, 0.5, 0.2234], ["C", 0.5, 0.8333, 0.2234], ["C", 0.5, 0.3333, 0.2234], ["C", 0.6667, 0.6667, 0.2234], ["C", 0.8333, 0.0, 0.2234], ["C", 0.6667, 0.1667, 0.2234], ["C", 0.8333, 0.5, 0.2234], ["C", 0.0, 0.8333, 0.2234], ["C", 0.0, 0.3333, 0.2234], ["H", 0.1667, 0.6667, 0.2458], ["H", 0.3333, 0.0, 0.2458], ["H", 0.1667, 0.1667, 0.2458], ["H", 0.3333, 0.5, 0.2458], ["H", 0.5, 0.8333, 0.2458], ["H", 0.5, 0.3333, 0.2458], ["H", 0.6667, 0.6667, 0.2458], ["H", 0.8333, 0.0, 0.2458], ["H", 0.6667, 0.1667, 0.2458], ["H", 0.8333, 0.5, 0.2458], ["H", 0.0, 0.8333, 0.2458], ["H", 0.0, 0.3333, 0.2458], ["O", 0.8209, 0.1481, 0.605], ["O", 0.5094, 0.4894, 0.6924], ["O", 0.2677, 0.3011, 0.6999], ["B", 0.129, 0.9663, 0.6635], ["O", 0.5547, 0.6882, 0.825], ["O", 0.4655, 0.597, 0.9267], ["Nb", 0.8361, 0.8325, 0.642], ["B", 0.6431, 0.4139, 0.9389], ["O", 0.5556, 0.3813, 0.6474], ["B", 0.5806, 0.288, 0.6324], ["Nb", 0.3808, 0.0396, 0.7028], ["O", 0.8745, 0.7177, 0.9655], ["B", 0.6051, 0.8269, 0.8346], ["B", 0.8701, 0.2704, 0.8397], ["O", 0.3635, 0.6549, 0.9662], ["O", 0.9127, 0.386, 0.8588], ["O", 0.096, 0.4102, 0.762], ["B", 0.7462, 0.9028, 0.9418], ["Nb", 0.1911, 0.3941, 0.7252], ["B", 0.7463, 0.3086, 0.718], ["O", 0.3029, 0.1587, 0.6052], ["O", 0.1634, 0.3288, 0.9664], ["O", 0.358, 0.4852, 0.8018], ["B", 0.023, 0.8273, 0.8525], ["O", 0.3299, 0.396, 0.8997], ["B", 0.1236, 0.2944, 0.9391], ["O", 0.1804, 0.8199, 0.969], ["O", 0.9622, 0.8417, 0.8765], ["O", 0.7066, 0.8825, 0.6059], ["O", 0.8438, 0.8678, 0.9302], ["O", 0.1872, 0.9613, 0.688], ["Nb", 0.2905, 0.9838, 0.9461], ["O", 0.0139, 0.8451, 0.652], ["B", 0.9446, 0.3634, 0.6861], ["O", 0.3944, 0.7193, 0.7948], ["O", 0.0372, 0.0185, 0.6064], ["O", 0.1384, 0.4118, 0.9222], ["O", 0.3059, 0.5748, 0.7204], ["O", 0.728, 0.0062, 0.9285], ["O", 0.157, 0.5505, 0.8259], ["O", 0.717, 0.886, 0.8535], ["O", 0.5015, 0.0044, 0.6055], ["O", 0.3423, 0.9174, 0.6441], ["O", 0.6375, 0.3467, 0.9641], ["O", 0.328, 0.9942, 0.8595], ["Nb", 0.0184, 0.0044, 0.9005], ["Nb", 0.3523, 0.2883, 0.7856], ["B", 0.2348, 0.4503, 0.8992], ["O", 0.1863, 0.0923, 0.6478], ["O", 0.8344, 0.2586, 0.9209], ["O", 0.63, 0.6982, 0.6491], ["Nb", 0.2759, 0.0281, 0.8193], ["O", 0.7753, 0.4846, 0.9261], ["B", 0.5861, 0.5864, 0.7142], ["O", 0.3532, 0.0017, 0.9092], ["O", 0.0046, 0.4911, 0.6054], ["O", 0.1658, 0.6745, 0.6458], ["O", 0.5274, 0.9884, 0.6936], ["O", 0.698, 0.1662, 0.7237], ["O", 0.7806, 0.1346, 0.849], ["O", 0.8278, 0.7044, 0.6092], ["B", 0.7297, 0.8521, 0.6999], ["B", 0.4482, 0.4655, 0.9165], ["O", 0.1557, 0.3481, 0.6063], ["O", 0.3513, 0.9957, 0.737], ["B", 0.7945, 0.144, 0.9384], ["O", 0.9878, 0.979, 0.9697], ["O", 0.6283, 0.7288, 0.7127], ["O", 0.492, 0.5212, 0.9695], ["O", 0.9141, 0.0682, 0.8786], ["B", 0.458, 0.026, 0.6307], ["O", 0.5301, 0.1546, 0.6446], ["Nb", 0.1205, 0.3895, 0.7986], ["O", 0.7197, 0.3899, 0.7365], ["Nb", 0.0852, 0.5639, 0.8594], ["O", 0.0417, 0.7087, 0.8506], ["O", 0.3149, 0.6496, 0.6064], ["O", 0.2295, 0.5305, 0.8785], ["Nb", 0.4849, 0.5126, 0.6443], ["O", 0.305, 0.4862, 0.6524], ["O", 0.2106, 0.087, 0.8886], ["B", 0.6227, 0.4207, 0.7484], ["O", 0.6761, 0.8415, 0.9662], ["O", 0.4622, 0.9998, 0.9652], ["O", 0.0755, 0.9025, 0.9327], ["O", 0.0702, 0.1651, 0.9274], ["O", 0.6504, 0.3255, 0.6073], ["B", 0.4278, 0.8462, 0.8081], ["O", 0.3456, 0.9086, 0.8053], ["B", 0.9467, 0.8578, 0.9513], ["Nb", 0.9404, 0.463, 0.9276], ["O", 0.3149, 0.1466, 0.9664], ["O", 0.8242, 0.371, 0.6937], ["O", 0.831, 0.1725, 0.9662], ["O", 0.8381, 0.0156, 0.6433], ["O", 0.5456, 0.3545, 0.7722], ["O", 0.3867, 0.2249, 0.8247], ["O", 0.145, 0.2376, 0.8043], ["O", 0.0119, 0.3273, 0.706], ["B", 0.4413, 0.5966, 0.9546], ["O", 0.252, 0.0842, 0.7827], ["O", 0.5249, 0.4007, 0.9248], ["O", 0.0008, 0.5018, 0.9652], ["O", 0.0476, 0.5941, 0.9018], ["O", 0.7412, 0.9825, 0.7066], ["O", 0.1752, 0.8247, 0.6066], ["B", 0.302, 0.0297, 0.884], ["O", 0.5393, 0.9035, 0.8271], ["O", 0.4594, 0.2478, 0.7029], ["O", 0.0767, 0.931, 0.8325], ["O", 0.606, 0.5331, 0.7385], ["O", 0.4883, 0.5023, 0.6053], ["O", 0.2854, 0.3266, 0.7535], ["B", 0.4397, 0.6305, 0.8065], ["B", 0.6556, 0.0434, 0.7075], ["B", 0.7866, 0.0226, 0.6179], ["O", 0.0007, 0.3931, 0.6596], ["B", 0.1736, 0.0917, 0.6195], ["O", 0.924, 0.3006, 0.8137], ["Nb", 0.1435, 0.495, 0.6319], ["B", 0.4071, 0.3387, 0.6987], ["O", 0.8276, 0.8469, 0.6823], ["B", 0.8024, 0.0292, 0.8599], ["B", 0.2278, 0.799, 0.6311]]}, "structure_after_r2scan": {"lattice_angstrom": [[9.228, 5.328, 0.0], [-9.228, 5.328, 0.0], [0.0, 0.0, 47.901]], "sites_fractional": [["Si", 0.9986, 0.498, 0.5717], ["Si", 0.1674, 0.8281, 0.5722], ["Si", 0.0079, 0.0032, 0.5711], ["Si", 0.1645, 0.336, 0.5718], ["Si", 0.3302, 0.6625, 0.5724], ["Si", 0.3286, 0.1657, 0.5707], ["Si", 0.4972, 0.5008, 0.5715], ["Si", 0.6704, 0.8392, 0.5713], ["Si", 0.4989, 0.9995, 0.5712], ["Si", 0.6636, 0.3313, 0.5731], ["Si", 0.8333, 0.6734, 0.575], ["Si", 0.8322, 0.1652, 0.5708], ["C", 0.1655, 0.6644, 0.5583], ["C", 0.3319, 0.9992, 0.559], ["C", 0.1667, 0.1704, 0.558], ["C", 0.3324, 0.4992, 0.5582], ["C", 0.4998, 0.8327, 0.5595], ["C", 0.4986, 0.3327, 0.5596], ["C", 0.6665, 0.669, 0.5599], ["C", 0.8386, 0.0014, 0.5582], ["C", 0.6659, 0.1671, 0.5589], ["C", 0.8305, 0.5022, 0.5613], ["C", 0.0019, 0.8331, 0.5597], ["C", 0.9967, 0.3316, 0.5582], ["Si", 0.1664, 0.6661, 0.5195], ["Si", 0.3329, 0.9995, 0.5196], ["Si", 0.1664, 0.1676, 0.5191], ["Si", 0.3329, 0.4998, 0.5194], ["Si", 0.4996, 0.8326, 0.5198], ["Si", 0.4997, 0.333, 0.5198], ["Si", 0.6668, 0.6672, 0.52], ["Si", 0.8349, 0.0003, 0.5192], ["Si", 0.6667, 0.1672, 0.5196], ["Si", 0.8327, 0.5008, 0.5206], ["Si", 0.0, 0.8326, 0.52], ["Si", 0.9995, 0.3329, 0.5194], ["C", 0.1667, 0.5, 0.5065], ["C", 0.3333, 0.8333, 0.5065], ["C", 0.1667, 1.0, 0.5065], ["C", 0.3333, 0.3333, 0.5065], ["C", 0.5, 0.6667, 0.5065], ["C", 0.5, 0.1667, 0.5065], ["C", 0.6667, 0.5, 0.5065], ["C", 0.8333, 0.8333, 0.5065], ["C", 0.6667, 1.0, 0.5065], ["C", 0.8333, 0.3333, 0.5065], ["C", 0.0, 0.6667, 0.5065], ["C", 0.0, 0.1667, 0.5065], ["Si", 0.1667, 0.5, 0.467], ["Si", 0.3333, 0.8333, 0.467], ["Si", 0.1667, 1.0, 0.467], ["Si", 0.3333, 0.3333, 0.467], ["Si", 0.5, 0.6667, 0.467], ["Si", 0.5, 0.1667, 0.467], ["Si", 0.6667, 0.5, 0.467], ["Si", 0.8333, 0.8333, 0.467], ["Si", 0.6667, 1.0, 0.467], ["Si", 0.8333, 0.3333, 0.467], ["Si", 0.0, 0.6667, 0.467], ["Si", 0.0, 0.1667, 0.467], ["C", 0.1667, 0.6667, 0.4538], ["C", 0.3333, 0.0, 0.4538], ["C", 0.1667, 0.1667, 0.4538], ["C", 0.3333, 0.5, 0.4538], ["C", 0.5, 0.8333, 0.4538], ["C", 0.5, 0.3333, 0.4538], ["C", 0.6667, 0.6667, 0.4538], ["C", 0.8333, 0.0, 0.4538], ["C", 0.6667, 0.1667, 0.4538], ["C", 0.8333, 0.5, 0.4538], ["C", 0.0, 0.8333, 0.4538], ["C", 0.0, 0.3333, 0.4538], ["Si", 0.1667, 0.6667, 0.4144], ["Si", 0.3333, 0.0, 0.4144], ["Si", 0.1667, 0.1667, 0.4144], ["Si", 0.3333, 0.5, 0.4144], ["Si", 0.5, 0.8333, 0.4144], ["Si", 0.5, 0.3333, 0.4144], ["Si", 0.6667, 0.6667, 0.4144], ["Si", 0.8333, 0.0, 0.4144], ["Si", 0.6667, 0.1667, 0.4144], ["Si", 0.8333, 0.5, 0.4144], ["Si", 0.0, 0.8333, 0.4144], ["Si", 0.0, 0.3333, 0.4144], ["C", 1.0, 0.5, 0.4014], ["C", 0.1667, 0.8333, 0.4014], ["C", 0.0, 0.0, 0.4014], ["C", 0.1667, 0.3333, 0.4014], ["C", 0.3333, 0.6667, 0.4014], ["C", 0.3333, 0.1667, 0.4014], ["C", 0.5, 0.5, 0.4014], ["C", 0.6667, 0.8333, 0.4014], ["C", 0.5, 1.0, 0.4014], ["C", 0.6667, 0.3333, 0.4014], ["C", 0.8333, 0.6667, 0.4014], ["C", 0.8333, 0.1667, 0.4014], ["Si", 1.0, 0.5, 0.3618], ["Si", 0.1667, 0.8333, 0.3618], ["Si", 0.0, 0.0, 0.3618], ["Si", 0.1667, 0.3333, 0.3618], ["Si", 0.3333, 0.6667, 0.3618], ["Si", 0.3333, 0.1667, 0.3618], ["Si", 0.5, 0.5, 0.3618], ["Si", 0.6667, 0.8333, 0.3618], ["Si", 0.5, 1.0, 0.3618], ["Si", 0.6667, 0.3333, 0.3618], ["Si", 0.8333, 0.6667, 0.3618], ["Si", 0.8333, 0.1667, 0.3618], ["C", 0.1667, 0.6667, 0.3487], ["C", 0.3333, 0.0, 0.3487], ["C", 0.1667, 0.1667, 0.3487], ["C", 0.3333, 0.5, 0.3487], ["C", 0.5, 0.8333, 0.3487], ["C", 0.5, 0.3333, 0.3487], ["C", 0.6667, 0.6667, 0.3487], ["C", 0.8333, 0.0, 0.3487], ["C", 0.6667, 0.1667, 0.3487], ["C", 0.8333, 0.5, 0.3487], ["C", 0.0, 0.8333, 0.3487], ["C", 0.0, 0.3333, 0.3487], ["H", 0.1667, 0.6667, 0.3263], ["H", 0.3333, 0.0, 0.3263], ["H", 0.1667, 0.1667, 0.3263], ["H", 0.3333, 0.5, 0.3263], ["H", 0.5, 0.8333, 0.3263], ["H", 0.5, 0.3333, 0.3263], ["H", 0.6667, 0.6667, 0.3263], ["H", 0.8333, 0.0, 0.3263], ["H", 0.6667, 0.1667, 0.3263], ["H", 0.8333, 0.5, 0.3263], ["H", 0.0, 0.8333, 0.3263], ["H", 0.0, 0.3333, 0.3263], ["Si", 0.0013, 0.4991, 0.9993], ["Si", 0.169, 0.8286, 0.0028], ["Si", 0.9994, 0.996, 0.0022], ["Si", 0.1649, 0.3294, 0.0], ["Si", 0.338, 0.6631, 0.9998], ["Si", 0.3293, 0.1634, 0.0007], ["Si", 0.4989, 0.5019, 0.0025], ["Si", 0.6703, 0.8353, 0.9999], ["Si", 0.4959, 0.9997, 0.9993], ["Si", 0.6631, 0.3375, 0.998], ["Si", 0.8425, 0.6759, 0.9989], ["Si", 0.8321, 0.1657, 0.9997], ["C", 0.1692, 0.6613, 0.0132], ["C", 0.3333, 0.9999, 0.0143], ["C", 0.1656, 0.1655, 0.0135], ["C", 0.3299, 0.4962, 0.0142], ["C", 0.5016, 0.8346, 0.0121], ["C", 0.4976, 0.3324, 0.0127], ["C", 0.6709, 0.6689, 0.013], ["C", 0.8332, 0.0011, 0.0136], ["C", 0.665, 0.169, 0.0111], ["C", 0.8338, 0.5019, 0.0111], ["C", 0.0045, 0.8329, 0.015], ["C", 0.9989, 0.3319, 0.0124], ["Si", 0.1672, 0.6649, 0.0527], ["Si", 0.3334, 0.0002, 0.0531], ["Si", 0.1667, 0.1666, 0.0528], ["Si", 0.3318, 0.4991, 0.053], ["Si", 0.5002, 0.8337, 0.0522], ["Si", 0.4994, 0.3327, 0.0525], ["Si", 0.6682, 0.6676, 0.0525], ["Si", 0.8328, 0.0002, 0.0527], ["Si", 0.6661, 0.1672, 0.0518], ["Si", 0.8332, 0.5004, 0.0517], ["Si", 0.0005, 0.8329, 0.0534], ["Si", 0.9999, 0.3331, 0.0522], ["C", 0.1667, 0.5, 0.0656], ["C", 0.3333, 0.8333, 0.0656], ["C", 0.1667, 1.0, 0.0656], ["C", 0.3333, 0.3333, 0.0656], ["C", 0.5, 0.6667, 0.0656], ["C", 0.5, 0.1667, 0.0656], ["C", 0.6667, 0.5, 0.0656], ["C", 0.8333, 0.8333, 0.0656], ["C", 0.6667, 1.0, 0.0656], ["C", 0.8333, 0.3333, 0.0656], ["C", 0.0, 0.6667, 0.0656], ["C", 0.0, 0.1667, 0.0656], ["Si", 0.1667, 0.5, 0.1051], ["Si", 0.3333, 0.8333, 0.1051], ["Si", 0.1667, 1.0, 0.1051], ["Si", 0.3333, 0.3333, 0.1051], ["Si", 0.5, 0.6667, 0.1051], ["Si", 0.5, 0.1667, 0.1051], ["Si", 0.6667, 0.5, 0.1051], ["Si", 0.8333, 0.8333, 0.1051], ["Si", 0.6667, 1.0, 0.1051], ["Si", 0.8333, 0.3333, 0.1051], ["Si", 0.0, 0.6667, 0.1051], ["Si", 0.0, 0.1667, 0.1051], ["C", 0.1667, 0.6667, 0.1183], ["C", 0.3333, 0.0, 0.1183], ["C", 0.1667, 0.1667, 0.1183], ["C", 0.3333, 0.5, 0.1183], ["C", 0.5, 0.8333, 0.1183], ["C", 0.5, 0.3333, 0.1183], ["C", 0.6667, 0.6667, 0.1183], ["C", 0.8333, 0.0, 0.1183], ["C", 0.6667, 0.1667, 0.1183], ["C", 0.8333, 0.5, 0.1183], ["C", 0.0, 0.8333, 0.1183], ["C", 0.0, 0.3333, 0.1183], ["Si", 0.1667, 0.6667, 0.1577], ["Si", 0.3333, 0.0, 0.1577], ["Si", 0.1667, 0.1667, 0.1577], ["Si", 0.3333, 0.5, 0.1577], ["Si", 0.5, 0.8333, 0.1577], ["Si", 0.5, 0.3333, 0.1577], ["Si", 0.6667, 0.6667, 0.1577], ["Si", 0.8333, 0.0, 0.1577], ["Si", 0.6667, 0.1667, 0.1577], ["Si", 0.8333, 0.5, 0.1577], ["Si", 0.0, 0.8333, 0.1577], ["Si", 0.0, 0.3333, 0.1577], ["C", 1.0, 0.5, 0.1707], ["C", 0.1667, 0.8333, 0.1707], ["C", 0.0, 0.0, 0.1707], ["C", 0.1667, 0.3333, 0.1707], ["C", 0.3333, 0.6667, 0.1707], ["C", 0.3333, 0.1667, 0.1707], ["C", 0.5, 0.5, 0.1707], ["C", 0.6667, 0.8333, 0.1707], ["C", 0.5, 1.0, 0.1707], ["C", 0.6667, 0.3333, 0.1707], ["C", 0.8333, 0.6667, 0.1707], ["C", 0.8333, 0.1667, 0.1707], ["Si", 1.0, 0.5, 0.2103], ["Si", 0.1667, 0.8333, 0.2103], ["Si", 0.0, 0.0, 0.2103], ["Si", 0.1667, 0.3333, 0.2103], ["Si", 0.3333, 0.6667, 0.2103], ["Si", 0.3333, 0.1667, 0.2103], ["Si", 0.5, 0.5, 0.2103], ["Si", 0.6667, 0.8333, 0.2103], ["Si", 0.5, 1.0, 0.2103], ["Si", 0.6667, 0.3333, 0.2103], ["Si", 0.8333, 0.6667, 0.2103], ["Si", 0.8333, 0.1667, 0.2103], ["C", 0.1667, 0.6667, 0.2234], ["C", 0.3333, 0.0, 0.2234], ["C", 0.1667, 0.1667, 0.2234], ["C", 0.3333, 0.5, 0.2234], ["C", 0.5, 0.8333, 0.2234], ["C", 0.5, 0.3333, 0.2234], ["C", 0.6667, 0.6667, 0.2234], ["C", 0.8333, 0.0, 0.2234], ["C", 0.6667, 0.1667, 0.2234], ["C", 0.8333, 0.5, 0.2234], ["C", 0.0, 0.8333, 0.2234], ["C", 0.0, 0.3333, 0.2234], ["H", 0.1667, 0.6667, 0.2458], ["H", 0.3333, 0.0, 0.2458], ["H", 0.1667, 0.1667, 0.2458], ["H", 0.3333, 0.5, 0.2458], ["H", 0.5, 0.8333, 0.2458], ["H", 0.5, 0.3333, 0.2458], ["H", 0.6667, 0.6667, 0.2458], ["H", 0.8333, 0.0, 0.2458], ["H", 0.6667, 0.1667, 0.2458], ["H", 0.8333, 0.5, 0.2458], ["H", 0.0, 0.8333, 0.2458], ["H", 0.0, 0.3333, 0.2458], ["O", 0.8203, 0.1415, 0.605], ["O", 0.5193, 0.4751, 0.6918], ["O", 0.2781, 0.2836, 0.6966], ["B", 0.1382, 0.9674, 0.6633], ["O", 0.5747, 0.6666, 0.8215], ["O", 0.4688, 0.5965, 0.9263], ["Nb", 0.847, 0.8293, 0.6416], ["B", 0.6539, 0.4155, 0.9388], ["O", 0.5428, 0.3611, 0.6467], ["B", 0.5799, 0.2757, 0.6321], ["Nb", 0.3891, 0.0218, 0.7025], ["O", 0.8759, 0.7119, 0.9655], ["B", 0.6189, 0.7988, 0.8337], ["B", 0.8862, 0.2469, 0.836], ["O", 0.3645, 0.6535, 0.9657], ["O", 0.9244, 0.3592, 0.8556], ["O", 0.1141, 0.3957, 0.7597], ["B", 0.7492, 0.8966, 0.9413], ["Nb", 0.1975, 0.3695, 0.7221], ["B", 0.7356, 0.2761, 0.714], ["O", 0.3033, 0.1544, 0.6049], ["O", 0.1636, 0.3218, 0.9659], ["O", 0.3752, 0.4686, 0.7975], ["B", 0.0392, 0.8126, 0.8518], ["O", 0.3391, 0.3915, 0.8999], ["B", 0.1283, 0.2869, 0.9385], ["O", 0.1854, 0.8166, 0.9689], ["O", 0.987, 0.8344, 0.8762], ["O", 0.7015, 0.8764, 0.6056], ["O", 0.8452, 0.8591, 0.9297], ["O", 0.201, 0.9646, 0.6874], ["Nb", 0.297, 0.9798, 0.9465], ["O", 0.0262, 0.8433, 0.6515], ["B", 0.949, 0.3353, 0.6843], ["O", 0.4094, 0.7028, 0.7936], ["O", 0.0382, 0.0156, 0.6062], ["O", 0.1439, 0.404, 0.9214], ["O", 0.308, 0.549, 0.7158], ["O", 0.7338, 0.0014, 0.9279], ["O", 0.1686, 0.5317, 0.8245], ["O", 0.7368, 0.8609, 0.851], ["O", 0.4989, 0.9952, 0.6049], ["O", 0.3381, 0.9129, 0.6432], ["O", 0.6439, 0.3473, 0.964], ["O", 0.3366, 0.9836, 0.8599], ["Nb", 0.0285, 0.9925, 0.9007], ["Nb", 0.3595, 0.2627, 0.7827], ["B", 0.2421, 0.4428, 0.8989], ["O", 0.1868, 0.0926, 0.6477], ["O", 0.8387, 0.2525, 0.92], ["O", 0.6437, 0.6904, 0.6494], ["Nb", 0.2917, 0.0119, 0.8191], ["O", 0.7857, 0.481, 0.9256], ["B", 0.5983, 0.5696, 0.7135], ["O", 0.354, 0.9794, 0.9097], ["O", 0.0053, 0.4858, 0.6051], ["O", 0.1643, 0.6679, 0.645], ["O", 0.5006, 0.9286, 0.6908], ["O", 0.6518, 0.128, 0.7172], ["O", 0.7994, 0.1069, 0.8435], ["O", 0.8338, 0.7046, 0.6087], ["B", 0.7363, 0.837, 0.6991], ["B", 0.4568, 0.4659, 0.9167], ["O", 0.1582, 0.3445, 0.6056], ["O", 0.3492, 0.9697, 0.7362], ["B", 0.7983, 0.1387, 0.9379], ["O", 0.9866, 0.974, 0.9692], ["O", 0.6413, 0.712, 0.7122], ["O", 0.4907, 0.5173, 0.969], ["O", 0.9212, 0.0488, 0.8776], ["B", 0.4587, 0.0168, 0.6304], ["O", 0.5394, 0.1439, 0.6445], ["Nb", 0.1375, 0.3758, 0.7961], ["O", 0.7275, 0.3654, 0.7333], ["Nb", 0.0902, 0.5424, 0.8575], ["O", 0.0457, 0.6871, 0.8485], ["O", 0.3139, 0.6454, 0.6057], ["O", 0.2376, 0.5193, 0.8773], ["Nb", 0.4914, 0.5078, 0.6445], ["O", 0.3146, 0.4883, 0.6515], ["O", 0.2238, 0.0798, 0.8897], ["B", 0.6315, 0.3965, 0.7459], ["O", 0.6769, 0.8361, 0.9656], ["O", 0.4688, 0.9996, 0.9652], ["O", 0.0775, 0.8945, 0.933], ["O", 0.0781, 0.1589, 0.9262], ["O", 0.6498, 0.3179, 0.6071], ["B", 0.4389, 0.8228, 0.809], ["O", 0.3641, 0.893, 0.8057], ["B", 0.9476, 0.8513, 0.9514], ["Nb", 0.9476, 0.4555, 0.9272], ["O", 0.3158, 0.1429, 0.9659], ["O", 0.8229, 0.3324, 0.691], ["O", 0.833, 0.1684, 0.9657], ["O", 0.8393, 0.0066, 0.6428], ["O", 0.5521, 0.3257, 0.7692], ["O", 0.4026, 0.2087, 0.8225], ["O", 0.161, 0.2226, 0.8019], ["O", 0.0148, 0.2963, 0.7041], ["B", 0.4425, 0.5952, 0.9542], ["O", 0.2603, 0.0583, 0.782], ["O", 0.5393, 0.4079, 0.9245], ["O", 0.0069, 0.4996, 0.9648], ["O", 0.0495, 0.5764, 0.8997], ["O", 0.7329, 0.9621, 0.7046], ["O", 0.171, 0.8181, 0.606], ["B", 0.3092, 0.0159, 0.8848], ["O", 0.5424, 0.8688, 0.8296], ["O", 0.4709, 0.2335, 0.7025], ["O", 0.0914, 0.9146, 0.8313], ["O", 0.6208, 0.5139, 0.7372], ["O", 0.4927, 0.5025, 0.6055], ["O", 0.2937, 0.2986, 0.7504], ["B", 0.4565, 0.6116, 0.8037], ["B", 0.6311, 0.0018, 0.7035], ["B", 0.7848, 0.0148, 0.6177], ["O", 0.0107, 0.3782, 0.6585], ["B", 0.1745, 0.09, 0.6194], ["O", 0.94, 0.2832, 0.81], ["Nb", 0.1486, 0.4914, 0.6308], ["B", 0.4187, 0.3225, 0.6971], ["O", 0.8408, 0.8418, 0.6821], ["B", 0.8167, 0.0053, 0.8573], ["B", 0.2225, 0.7933, 0.6306]]}, "definitions": "The barrier for holes is the channel's valence edge less the insulator's, and that for electrons is the insulator's conduction edge less the channel's. By our own rule, the glass's valence edge passes over one filled level for every 20 anions, which in oxides usually puts it 0.2 to 0.7 eV under the highest, and with nitrogen can put it further. Its conduction edge passes over up to as many empty levels that are spread over fewer than ten atoms.", "run_times": ["r²SCAN and HSE06 on the channel's crystal (8 atoms): 8 s on 16 vCPUs (Intel Xeon).", "melt, quench and vibrations of the glass with PET-MAD, 6 runs (112 atoms): 1,916 to 3,108 s each on 4 vCPUs (AMD EPYC).", "r²SCAN relaxation of the glass in the DFT code, 6 runs (112 atoms): 292 to 1,281 s each on 16 vCPUs (AMD EPYC, Intel Xeon).", "levels of the glass in the DFT code, once with HSE06 and twice with dielectric-dependent PBE0, 6 runs (112 atoms): 316 to 474 s each on 16 vCPUs (AMD EPYC, Intel Xeon).", "melt and quench of the insulator on the channel with PET-MAD, 10 runs (292 atoms): 987 to 1,894 s each on 16 vCPUs (AMD EPYC, Intel Xeon).", "r²SCAN relaxation of the stack in the DFT code, 10 runs (388 atoms): 258 to 511 s each on 16 vCPUs (AMD EPYC, Intel Xeon)."]}